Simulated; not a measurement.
{"formula": "CaHfZr2N4", "space_group": "Imma", "property": "Bader charges", "method": {"name": "r²SCAN, with Bader's analysis of the density", "program": "our DFT code", "known_error": "In our tests on over 100 crystals, our DFT code's and VASP's mean charges of an element differed by 0.01 e in the median, and by about 0.3 e at most, in perchlorates, where our DFT code's match a calculation with all the electrons."}, "notes": ["Sites are numbered by element in the order of the structure's list, and are given only where an element's atoms differ by 0.05 e or more.", "A Bader charge is not an oxidation state: in a salt it's usually smaller, and in an alloy it also counts how the atoms share the space.", "Our own script averages the atoms' charges, and gives any maximum of the density on a bond between two like atoms of a non-metal or metalloid to those atoms.", "Electrons between the atoms, as in an electride, count as an atom's unless the density has a maximum there.", "The values leave out spin–orbit coupling."], "values": {"mean_charges_e": {"Ca": 1.36, "Hf": 2.17, "Zr": 2.09, "N": -1.93}, "charges_of_unlike_sites_e": {"Zr1": 2.0, "Zr2": 2.18, "N1": -1.9, "N2": -1.95}, "mean_basin_volumes_Å3": {"Ca": 10.5, "Hf": 11.5, "Zr": 11.5, "N": 13.5}}, "structure": {"cell": {"a": 6.522, "b": 6.568, "c": 9.232}, "sites": [["Ca", "4c", 0.25, 0.25, 0.25], ["Hf", "4a", 0, 0, 0], ["Zr", "4b", 0, 0, 0.5], ["Zr", "4d", 0.25, 0.25, 0.75], ["N", "8h", 0, 0.0171, 0.7526], ["N", "8i", 0.2439, 0.25, 0.9939]], "relaxed_in": "r²SCAN", "starting_structure": "a calculated one from the Alexandria database"}, "ground_state": {"method": "r²SCAN", "program": "our DFT code", "energy_above_hull_meV_per_atom": 42, "magnetic_order": "none"}, "run_times": {"this_property": ["Our DFT code, r²SCAN single point with Bader charges (16 atoms, 8×8×8 k-mesh): 9 s on 16 vCPUs (AMD EPYC)."]}}